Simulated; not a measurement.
{"formula": "C10H16Cl2N4O8", "space_group": "P-1", "property": "band gap under pressure", "method": {"name": "r²SCAN+rVV10, from cells of slightly less and more volume with the shape and atoms relaxed, at 0 K", "program": "dft", "known_error": "In our tests of r²SCAN on nine mostly stiff crystals without moments, the gap's dE/d ln V was on average 1.0 eV from the measured one and its dE/dP 7 meV per GPa, though a soft crystal's error per GPa can be many times that."}, "notes": ["Its molecules, chains or layers are only weakly bound to one another, so the modulus, and any slope per GPa, is rough.", "The remaining notes are on the crystal's structure and ground state.", "In a crystal of molecules, the gap in r²SCAN+rVV10 was typically 35 to 45% narrower than by G₀W₀ in our tests."], "caution": "Some of these results are doubtful; see the notes after them.", "values": {"gap_slope_with_pressure_meV_per_GPa": -29.9, "gap_slope_with_log_volume_eV": 0.49, "least_direct_gap_slope_with_log_volume_eV": 0.39, "hydrostatic_bulk_modulus_GPa": 16.3}, "structure": {"cell": {"a": 5.174, "b": 7.522, "c": 9.574, "alpha": 94.16, "beta": 96.5, "gamma": 96.8}, "sites": [["C", "2i", 0.015, 0.2182, 0.4387], ["C", "2i", 0.1101, 0.2492, 0.0715], ["C", "2i", 0.1301, 0.0608, 0.0091], ["C", "2i", 0.1386, 0.1722, 0.326], ["C", "2i", 0.1578, 0.6547, 0.7444], ["H", "2i", -0.0339, 0.3113, 0.0059], ["H", "2i", 0.0425, 0.1854, 0.5464], ["H", "2i", 0.2021, 0.0765, 0.9071], ["H", "2i", 0.2784, 0.0004, 0.0743], ["H", "2i", 0.2719, 0.5723, 0.8081], ["H", "2i", 0.2925, 0.0889, 0.3168], ["H", "2i", 0.2975, 0.3339, 0.0786], ["H", "2i", 0.292, 0.6185, 0.5473], ["O", "2i", 0.1264, 0.7354, 0.2482], ["O", "2i", 0.4406, 0.1193, 0.686], ["O", "2i", 0.4442, 0.5808, 0.3685], ["O", "2i", 0.4743, 0.6427, 0.1317], ["N", "2i", 0.0271, 0.2524, 0.2132], ["N", "2i", 0.1677, 0.6745, 0.6079], ["Cl", "2i", 0.401, 0.7112, 0.2651]], "relaxed_in": "r²SCAN+rVV10", "starting_structure": "a measured one from the Crystallography Open Database"}, "ground_state": {"method": "r²SCAN+rVV10", "program": "dft", "energy_above_hull_meV_per_atom": 593, "band_gap_eV": 5.04, "magnetic_order": "none"}, "notes_on_the_results": {"notes": ["With 2% less and more volume (steps of 0.02 in ln V), and the shape and atoms relaxed, the pressure changes by +0.35 and −0.30 GPa, which is a bulk modulus of 16.3 GPa. Each 1% of volume changes a by 0.71%, b by 0.11% and c by 0.13%, and the angles too.", "The r²SCAN+rVV10 gap changes by −10 meV when squeezed and by +10 meV when stretched, so dE/d ln V is 0.49 eV and dE/dP is −29.9 meV per GPa.", "The least direct gap changes by −8 meV when squeezed and by +8 meV when stretched, so its dE/d ln V is 0.39 eV and its dE/dP is −24.0 meV per GPa.", "A slope of under 1 eV in the volume is within the method's error, so even its sign is unsure.", "The remaining notes are on the crystal's structure and ground state.", "Its volume ends 9% smaller and its cell's a ends 7% shorter than in the measured structure from which it began. The calculation leaves out thermal and zero-point expansion."]}, "run_times": {"this_property": ["r²SCAN+rVV10 relaxation in a fixed cell, 11 runs (40 atoms, 105 k-points): from 21 s (1 step) to 3.0 min (10 steps) on 16 vCPUs (Intel Xeon), summing to 11 min.", "r²SCAN+rVV10 single point with band energies, 3 runs (40 atoms, 30 k-points): from 11 s (bands at 65 k-points) to 19 s (bands at 77 k-points) on 16 vCPUs, summing to 41 s.", "Together these used 3.1 vCPU-hours."]}}